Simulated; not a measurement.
{"formula": "Ag2Au3Sn", "space_group": "Cmmm", "property": "plasma frequency and Fermi velocity", "method": {"name": "r²SCAN", "program": "The DFT code and BoltzTraP2 26.3.1", "known_error": "In our tests on 28 metals, its plasma frequencies missed the measured ones by 13% in the median and were mostly too high, most of all in the magnets Fe and FeSn, at 1.7 and 2.6 times the measured."}, "notes": ["BoltzTraP2 interpolated the bands from 5457 irreducible k-points. The sums over the Fermi surface are at 300 K, without spin–orbit coupling. The plasma frequency is Drude's, unscreened. All electrons are taken to have one mean free path λ, which isn't calculated. Correlations that make electrons heavier are left out."], "structure": {"cell": {"a": 4.291, "b": 12.927, "c": 3.981}, "sites": [["Ag", "4i", 0, 0.3301, 0], ["Au", "2c", 0.5, 0, 0.5], ["Au", "4j", 0, 0.1701, 0.5], ["Sn", "2a", 0, 0, 0]], "relaxed_in": "r²SCAN", "starting_structure": "a calculated one from the Alexandria database"}, "values": {"plasma_frequency_eV": 7.02, "rms_fermi_velocity_1e5_m_per_s": 11.0, "resistivity_times_mean_free_path_1e-16_ohm_m2": 11.4, "lowest_plasma_frequency_eV": 6.31, "highest_plasma_frequency_eV": 7.42, "resistivity_times_mean_free_path_along_best_axis_1e-16_ohm_m2": 10.6, "resistivity_times_mean_free_path_along_worst_axis_1e-16_ohm_m2": 13.5}, "ground_state": {"method": "r²SCAN", "program": "dft", "energy_above_hull_meV_per_atom": 59, "magnetic_order": "none"}, "notes_on_the_results": {"notes": ["The plasma frequency is 7.42 eV along a, 7.29 along c and 6.31 along b, with a root mean square of 7.02. On their own k-mesh, these sums have 0.29 states per eV and atom at the Fermi level.", "The resistivity times λ is 10.6 × 10⁻¹⁶ Ω m² along c, 10.6 along a and 13.5 along b, with a harmonic mean of 11.4."]}, "run_times": {"this_property": ["r²SCAN single point with band energies (6 atoms, 378 k-points, bands at 122 k-points): 24 s on 4 vCPUs (Intel Xeon).", "r²SCAN single point with band energies, 13 runs (6 atoms, 378 k-points): from 6 s (bands at 320 k-points) to 33 s (bands at 1,091 k-points) on 16 vCPUs, summing to 3.6 min.", "BoltzTraP2, band interpolation and Boltzmann transport, 4 runs (6 atoms): from 10 s (4 bands, 122 irreducible k-points) to 31 s (5 bands, 2,052 irreducible k-points) on 4 vCPUs (AMD EPYC), summing to 65 s.", "BoltzTraP2, band interpolation and Boltzmann transport (6 atoms, 5 bands, 5,457 irreducible k-points): 91 s on 32 vCPUs (Intel Xeon).", "Together these used 1.9 vCPU-hours."]}}